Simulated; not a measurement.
{"property": "migration barrier of a dopant or an impurity", "host": "YF3", "host_structure": "orthorhombic", "guest": "Be", "defect": "interstitial Be", "charge": 2, "unpaired_electrons": 0, "choice_of_charge": "Only this charge was tried. It needn't be the stable one at a given Fermi level.", "definition": "The highest point of the lowest path that was found on which the guest can travel without end in at least one direction, counted from the defect's lowest form (a form is a relaxed local minimum), at a fixed charge and spin. As for diffusion in equilibrium, the path needn't pass through that form, though a guest that starts there has to get out of it first. The guest may take a host atom's site while that atom stays beside it (within 3.3 Å for the lowest form, unless the path has a lower one, and about 4.6 Å on the way, or 0.3 Å more in the larger cell). It leaves out the energy to form the defect, and any trapping at others.", "method": "Plane-wave PAW DFT in our DFT code, on the host's r²SCAN lattice, with the supercell fixed and all atoms free. Forms were relaxed from many starts and joined by climbing-image elastic bands, in r²SCAN at 420 eV, in 64 sites with one mean-value k-point. The search then went on from its low forms and hops in 256 sites with the Γ point. In all it took 122 relaxations and 73 bands in r²SCAN. r²SCAN's barrier is from single points on the deciding structures, at 520 eV with one mean-value k-point. HSE06's adds to each of those the change from r²SCAN to HSE06 in the 64-site cell, where both relaxed the forms and the bands. HSE06 had no search of its own. The barrier has no spin polarisation. Single points at 420 eV, with the searches' k-points, then tested the lowest form and the highest saddle against r²SCAN's triplet and, if that lay under 2.5 eV above, against a start with opposite spins. Warnings about magnetism can come from those. A charged cell has a uniform background, and no correction, which would nearly cancel in a barrier. There is no zero-point, thermal, spin–orbit or added dispersion term.", "known_errors": "Against measured barriers of interstitials, r²SCAN missed 13 in covalent semiconductors, mostly silicon, by 0.11 eV on average (at worst 0.75 too low); 5 of H, Li and He in TiO₂, SnO₂ and In₂O₃ by 0.42 eV on average (at worst 1.15 too low); and 10 loosely measured ones, most in nitrides, by 0.43 eV on average (at worst 1.15 too low). HSE06 did about as well. None was of a halogen or in HfO₂, ZrO₂ or Al₂O₃, and a measured barrier can include trapping or be along a harder direction. The search can miss a lower form or path. A second one, with other random starts and twice the effort, moved 3 of 97 barriers by over 0.1 eV. VASP, on the same structures, came within 0.02 eV of 18 r²SCAN barriers of closed-shell defects in hosts with a gap, on average, and 0.11 at worst.", "migration_barrier_eV": {"r2SCAN": 0.83, "HSE06": 0.81}, "r2SCAN_barrier_is_for_travel": "along [0 1 0]", "directions": {"about": "These are r²SCAN's as relaxed, and those by extent count from form A. Directions and planes are in the conventional cell, and stand for their equivalents, which together may span more dimensions than one path does. All but the lowest had a lighter search, and so are upper bounds.", "r2SCAN_barriers_by_extent_of_travel_eV": {"along [0 1 0]": 0.83, "in all three dimensions": 1.34}}, "path": {"about": "Structures and energies here are r²SCAN's as relaxed, before the final single points, and energies count from form A. A letter stands for all of a form's copies by symmetry, and a hop may be taken either way. Up to five of the lowest forms are listed, with those on the path. Other atoms than those named may lie well off their sites.", "forms": {"A": {"r2SCAN_energy_eV": 0.0, "is": "Be between the sites. Nearest to the guest are 5 F at 1.60 to 1.75 Å."}, "B": {"r2SCAN_energy_eV": 0.37, "is": "Be between the sites. Nearest to the guest are 4 F at 1.50 to 1.56 Å."}, "C": {"r2SCAN_energy_eV": 0.52, "is": "Be between the sites. Nearest to the guest are 4 F at 1.51 to 1.54 Å."}, "D": {"r2SCAN_energy_eV": 0.89, "is": "Be between the sites. Nearest to the guest are 4 F at 1.50 to 1.61 Å."}, "E": {"r2SCAN_energy_eV": 1.35, "is": "Be between the sites. Nearest to the guest are 4 F at 1.49 to 1.64 Å."}}, "hops": [{"hop": 1, "between": ["A", "B"], "largest_moves": "Be by 1.5 Å", "r2SCAN_energies_along_it_eV": [0.0, 0.12, 0.83, 0.56, 0.37], "is_the_highest": true}, {"hop": 2, "between": ["C", "B"], "largest_moves": "Be by 1.0 Å", "r2SCAN_energies_along_it_eV": [0.52, 0.59, 0.71, 0.49, 0.37]}, {"hop": 3, "between": ["A", "A"], "largest_moves": "Be by 0.6 Å", "r2SCAN_energies_along_it_eV": [0.0, 0.06, 0.07, 0.06, 0.0]}], "a_sequence_of_hops_that_repeats": [1, 2, 2, 1, 3], "at_the_highest_saddle": "Nearest to the guest are 3 F at 1.47 to 1.49 Å."}, "r2SCAN_as_relaxed_by_sites_in_the_supercell_eV": {"64": 0.84, "256": 0.83, "64, for the larger cell's form and saddle": 0.84}, "structures": {"about": "The cells are the host's r²SCAN ones. The atoms are those within 4.5 Å of the guest, in Å from it, as r²SCAN relaxed them. The saddle needn't lie beside the lowest form.", "space_group": "Pnma (62)", "conventional_cell_ang": [[6.374, 0.0, 0.0], [0.0, 6.862, 0.0], [0.0, 0.0, 4.377]], "supercell_ang": [[12.748, 0.0, -8.754], [-12.748, 0.0, -8.754], [0.0, 13.723, 8.754]], "lowest_form": ["Be 0.00 0.00 0.00", "F 1.48 -0.32 0.52", "F -0.46 -1.44 -0.59", "F -0.07 1.60 0.39", "F 0.60 0.48 -1.54", "F -1.00 -0.35 1.39", "F -2.27 0.49 -0.61", "Y 2.16 1.95 -0.39", "Y 0.72 -1.75 2.25", "F 0.79 0.50 2.79", "Y -1.23 1.86 -2.21", "Y -2.66 -1.70 0.25", "F -1.31 -0.34 -2.88", "Y 0.55 -1.70 -2.68", "Y -1.07 1.85 2.54", "F 1.83 -2.87 0.56", "F -1.19 -2.86 1.60", "F 0.68 3.04 -1.70", "F 2.66 -1.61 -1.80", "F 3.04 1.77 1.69", "F -2.36 3.05 -0.63", "F 3.85 0.49 -0.56", "F -3.22 1.77 1.73", "Y 3.75 -1.66 0.20", "F 2.89 -1.56 2.49", "F 0.83 3.07 2.65", "F 0.76 -3.74 -1.69", "F -1.35 -2.92 -2.78", "F 1.86 -0.31 -3.87", "F -3.58 -1.63 -1.83", "F 3.01 1.82 -2.59", "F -0.46 -1.64 4.05", "F -1.28 3.90 1.58", "F 1.87 3.97 0.45", "F -2.37 0.46 3.75", "F -0.09 1.80 -4.09", "F -4.45 -0.35 0.47", "F -2.38 -3.78 -0.56"], "highest_saddle": ["Be 0.00 0.00 0.00", "F 0.98 0.14 -1.09", "F -0.99 -1.08 0.12", "F 0.11 0.90 1.17", "F 1.59 -1.10 1.02", "F -0.71 2.05 -0.81", "F -1.84 0.00 -2.05", "Y -0.17 -1.42 2.39", "Y 1.49 2.45 -0.15", "F 1.10 -2.46 -1.11", "F -1.93 0.05 2.35", "Y -0.05 -1.31 -2.75", "F -3.02 0.90 0.11", "F 3.16 0.93 0.07", "Y -1.87 2.26 1.58", "Y 3.06 -1.24 -0.75", "F 0.10 0.92 -3.26", "F 0.06 -3.35 1.24", "Y -3.32 -1.23 -0.76", "F 1.24 0.02 3.41", "F 0.04 3.49 1.21", "F -1.89 -2.48 -2.07", "F 2.34 2.26 2.11", "F 2.16 -1.16 -3.01", "F 2.38 2.23 -2.20", "F -2.08 -2.53 2.32", "Y -1.77 2.21 -2.92", "F -0.77 2.19 3.53", "F 1.34 -2.53 3.45"]}, "warnings_in_any_run_including_those_set_aside": {"cutoff_below_recommended": "The cutoff of 420 eV is below the recommended 500 eV.", "neb_end_point": "The last end point is at least 0.255 eV higher than another geometry on the same side of the energy maximum, so the barrier from this end point is underestimated.", "lost_moment": "An atom or the cell lost its initial magnetic moment."}, "run_times": ["a first look at one charge, with several r²SCAN relaxations side by side, in our DFT code (65 atoms): 86 s on 16 vCPUs (AMD EPYC).", "a stretch of the search, which is many r²SCAN relaxations and elastic bands, in our DFT code, 2 runs (65 to 257 atoms): 1,948 to 3,339 s each on 16 vCPUs (AMD EPYC).", "r²SCAN single point, in our DFT code, 2 runs (65 atoms): 21 to 22 s each on 16 vCPUs (AMD EPYC).", "r²SCAN single point, at the higher cutoff and on the finer mesh, in our DFT code, 3 runs (257 atoms): 77 to 99 s each on 16 vCPUs (AMD EPYC).", "relaxations in r²SCAN and then in HSE06, in our DFT code (65 atoms): 49 s on 16 vCPUs (AMD EPYC).", "elastic bands in r²SCAN and then in HSE06, with their ends' relaxations, in our DFT code, 2 runs (65 atoms): 160 to 167 s each on 16 vCPUs (AMD EPYC).", "HSE06 single point, in our DFT code (65 atoms): 38 s on 16 vCPUs (AMD EPYC).", "r²SCAN single points that test a closed shell against spin-polarised states, in our DFT code, 3 runs (65 to 257 atoms): 42 to 371 s each on 16 vCPUs (AMD EPYC)."]}